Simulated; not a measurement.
{"material": "Ge/Si₀.₄₀₆₂₅Ge₀.₅₉₃₇₅ on Ge(001)", "family": "junctions of silicon, germanium and tin", "design": {"substrate": "Ge", "face": "001", "first": "Ge", "second": "Si0.40625Ge0.59375"}, "junction": "Ge/Si₀.₄₀₆₂₅Ge₀.₅₉₃₇₅ on Ge(001)", "substrate": "Ge", "face": "001", "method": "VASP. Each layer is strained to the substrate's lattice and relaxed in r²SCAN+rVV10. Its band edges are HSE06's, plus the shift that spin–orbit coupling gives the valence edge in r²SCAN. A superlattice of the two, relaxed in r²SCAN, lines them up. An alloy's conduction edge is the centre of its lowest unfolded valley. Its valence edge comes from the centre of its cell's three top levels, split again by the standard three-band formula, with its parents' calculated splitting under this strain and the cell's own strength of spin–orbit coupling.", "check_against_measurements": {"summary": "Against 19 measured junctions on (001), the barrier for holes missed by 0.10 eV on average, which passed narrowly. Most were measured by only one laboratory each, 17 have pure silicon as one side, and only three differ in tin, by up to 10%. The four barriers for electrons all join silicon to alloys with at most 35% germanium, so those in germanium-rich or tin alloys are unchecked, as are junctions of germanium with its tin alloys, the (110) face and the gaps.", "properties": {"barrier for holes": {"bar": "met", "least_change_taken_as_resolved": "0.2 eV"}, "barrier for electrons": {"bar": "missed, with only four measured junctions against the six needed, though those were 0.05 eV off on average", "least_change_taken_as_resolved": "0.2 eV"}}}, "limits": "The atoms are at rest and the interfaces abrupt. Each layer is taken as coherent and uniform, whether or not it could be grown so. This method's gaps are mostly too small, by up to about 0.3 eV in cubic III–V compounds, 0.5 in cubic II–VI ones and 0.9 in ZnO, so it can close a narrow gap that is really open. Against the centre of the top levels in cells of 256 atoms, in r²SCAN without spin–orbit coupling, an alloy's valence edge was mostly within 0.04 eV, but up to 0.12 too low in alloys of very unlike anions, whose highest, partly localised level lay up to 0.18 above it. The small cell also mixes the valleys, so the conduction edge can lie 0.3 eV above the cell's lowest level, and is then uncertain by about 0.1.", "definition": "A barrier is the step in energy that a carrier meets in passing from the first layer into the second, as the mean of the superlattice's two interfaces. For electrons it is the second layer's conduction edge less the first's, and for holes the first layer's valence edge less the second's.", "barriers_eV": {"HSE06": {"electrons": -0.243, "holes": 0.169}, "HSE06 with spin–orbit coupling": {"electrons": -0.243, "holes": 0.238}}, "alignment_as_calculated": "of type II, with electrons in the second layer and holes in the first, whose edges lie 0.47 eV apart", "first_layer": {"material": "Ge", "cell": "four atoms", "unstrained_a_by_Vegards_law_A": 5.65, "mean_strain_in_plane_percent": 0.0, "strain_along_growth_axis_percent": 0.0, "mean_tensile_stress_in_plane_GPa": -0.0, "mean_bond_lengths_A": {"Ge–Ge": 2.447}, "band_gap_eV": {"HSE06": 0.812, "HSE06 with spin–orbit coupling": 0.716}, "HSE06_valleys_above_conduction_edge_eV": {"L": [-0.0, -0.0, 0.0, 0.0], "Γ": [0.09], "Δ": [0.24, 0.24, 0.24], "X": [0.44, 0.44, 0.44]}, "r2SCAN_splitting_of_top_two_valence_bands_eV": 0.0, "structure_before_relaxing": {"cell_A": [[3.995, 0.0, 0.0], [0.0, 3.995, 0.0], [0.0, 0.0, 5.65]], "symbols": ["Ge", "Ge", "Ge", "Ge"], "positions_A": [[0.0, 0.0, 0.706], [1.998, 0.0, 2.119], [1.998, 1.998, 3.531], [0.0, 1.998, 4.944]]}, "structure_after_relaxing": {"cell_A": [[3.995, 0.0, 0.0], [0.0, 3.995, 0.0], [0.0, 0.0, 5.65]], "symbols": ["Ge", "Ge", "Ge", "Ge"], "positions_A": [[0.0, 0.0, 0.706], [1.998, 0.0, 2.119], [1.998, 1.998, 3.531], [0.0, 1.998, 4.944]]}}, "second_layer": {"material": "Si0.40625Ge0.59375", "cell": "one special quasirandom structure of 32 atoms", "unstrained_a_by_Vegards_law_A": 5.561, "mean_strain_in_plane_percent": 1.6, "strain_along_growth_axis_percent": -1.36, "mean_tensile_stress_in_plane_GPa": 2.7, "mean_bond_lengths_A": {"Ge–Ge": 2.457, "Si–Ge": 2.413, "Si–Si": 2.381}, "band_gap_eV": {"HSE06": 0.738, "HSE06 with spin–orbit coupling": 0.71}, "HSE06_valleys_above_conduction_edge_eV": {"Δ": [0.3, 0.3, 0.0], "X": [0.41, 0.41, 0.14], "L": [0.37, 0.36, 0.38, 0.37], "Γ": [1.11]}, "splitting_of_top_two_valence_bands_from_its_parents_under_this_strain_eV": 0.171, "small_cells_own_highest_level_above_the_valence_edge_eV": -0.004, "structure_before_relaxing": {"cell_A": [[7.99, 0.0, 0.0], [0.0, 7.99, 0.0], [0.0, 0.0, 10.957]], "symbols": ["Si", "Si", "Ge", "Ge", "Ge", "Si", "Si", "Ge", "Ge", "Ge", "Ge", "Ge", "Ge", "Si", "Ge", "Ge", "Si", "Ge", "Si", "Ge", "Ge", "Si", "Ge", "Si", "Si", "Ge", "Ge", "Si", "Ge", "Ge", "Si", "Si"], "positions_A": [[0.0, 0.0, 0.685], [1.998, 0.0, 2.054], [1.998, 1.998, 3.424], [0.0, 1.998, 4.794], [0.0, 0.0, 6.163], [1.998, 0.0, 7.533], [1.998, 1.998, 8.903], [0.0, 1.998, 10.272], [0.0, 3.995, 0.685], [1.998, 3.995, 2.054], [1.998, 5.993, 3.424], [0.0, 5.993, 4.794], [0.0, 3.995, 6.163], [1.998, 3.995, 7.533], [1.998, 5.993, 8.903], [0.0, 5.993, 10.272], [3.995, 0.0, 0.685], [5.993, 0.0, 2.054], [5.993, 1.998, 3.424], [3.995, 1.998, 4.794], [3.995, 0.0, 6.163], [5.993, 0.0, 7.533], [5.993, 1.998, 8.903], [3.995, 1.998, 10.272], [3.995, 3.995, 0.685], [5.993, 3.995, 2.054], [5.993, 5.993, 3.424], [3.995, 5.993, 4.794], [3.995, 3.995, 6.163], [5.993, 3.995, 7.533], [5.993, 5.993, 8.903], [3.995, 5.993, 10.272]]}, "structure_after_relaxing": {"cell_A": [[7.99, 0.0, 0.0], [0.0, 7.99, 0.0], [0.0, 0.0, 10.971]], "symbols": ["Si", "Si", "Ge", "Ge", "Ge", "Si", "Si", "Ge", "Ge", "Ge", "Ge", "Ge", "Ge", "Si", "Ge", "Ge", "Si", "Ge", "Si", "Ge", "Ge", "Si", "Ge", "Si", "Si", "Ge", "Ge", "Si", "Ge", "Ge", "Si", "Si"], "positions_A": [[0.026, 0.0, 0.701], [2.009, -0.007, 2.002], [2.006, 1.963, 3.388], [-0.024, 1.987, 4.784], [-0.004, 0.004, 6.237], [2.015, 0.024, 7.569], [2.034, 1.993, 8.902], [0.036, 1.962, 10.272], [-0.004, 3.995, 0.674], [2.036, 4.004, 2.023], [2.033, 6.029, 3.411], [0.013, 6.001, 4.809], [0.027, 3.99, 6.205], [2.01, 3.97, 7.573], [2.029, 5.997, 8.908], [-0.023, 6.029, 10.279], [3.969, 0.005, 0.653], [5.981, 0.028, 2.024], [5.984, 1.993, 3.417], [4.019, 1.984, 4.788], [3.999, -0.025, 6.198], [5.975, -0.029, 7.577], [5.958, 1.963, 8.932], [3.962, 1.99, 10.295], [3.999, 3.992, 0.627], [5.953, 3.968, 2.047], [5.959, 5.998, 3.441], [3.984, 6.005, 4.811], [3.967, 4.018, 6.168], [5.979, 4.026, 7.582], [5.961, 6.028, 8.939], [4.015, 6.002, 10.301]]}}, "superlattice_before_relaxing": {"cell_A": [[7.99, 0.0, 0.0], [0.0, 7.99, 0.0], [0.0, 0.0, 33.407]], "symbols": ["Ge", "Ge", "Ge", "Ge", "Ge", "Ge", "Ge", "Ge", "Ge", "Ge", "Ge", "Ge", "Ge", "Ge", "Ge", "Ge", "Ge", "Ge", "Ge", "Ge", "Ge", "Ge", "Ge", "Ge", "Ge", "Ge", "Ge", "Ge", "Ge", "Ge", "Ge", "Ge", "Ge", "Ge", "Ge", "Ge", "Ge", "Ge", "Ge", "Ge", "Ge", "Ge", "Ge", "Ge", "Ge", "Ge", "Ge", "Ge", "Si", "Si", "Ge", "Ge", "Ge", "Si", "Si", "Ge", "Ge", "Ge", "Ge", "Ge", "Ge", "Si", "Ge", "Ge", "Si", "Ge", "Si", "Ge", "Ge", "Si", "Ge", "Si", "Si", "Ge", "Ge", "Si", "Ge", "Ge", "Si", "Si", "Si", "Si", "Ge", "Ge", "Ge", "Ge", "Ge", "Ge", "Si", "Ge", "Si", "Ge", "Si", "Ge", "Ge", "Si"], "positions_A": [[7.99, 7.99, 0.706], [1.998, 7.99, 2.119], [1.998, 1.998, 3.531], [7.99, 1.998, 4.944], [7.99, 7.99, 6.356], [1.998, 7.99, 7.769], [1.998, 1.998, 9.181], [7.99, 1.998, 10.594], [7.99, 7.99, 12.006], [1.998, 7.99, 13.419], [1.998, 1.998, 14.831], [7.99, 1.998, 16.244], [7.99, 3.995, 0.706], [1.998, 3.995, 2.119], [1.998, 5.993, 3.531], [7.99, 5.993, 4.944], [7.99, 3.995, 6.356], [1.998, 3.995, 7.769], [1.998, 5.993, 9.181], [7.99, 5.993, 10.594], [7.99, 3.995, 12.006], [1.998, 3.995, 13.419], [1.998, 5.993, 14.831], [7.99, 5.993, 16.244], [3.995, 7.99, 0.706], [5.993, 7.99, 2.119], [5.993, 1.998, 3.531], [3.995, 1.998, 4.944], [3.995, 7.99, 6.356], [5.993, 7.99, 7.769], [5.993, 1.998, 9.181], [3.995, 1.998, 10.594], [3.995, 7.99, 12.006], [5.993, 7.99, 13.419], [5.993, 1.998, 14.831], [3.995, 1.998, 16.244], [3.995, 3.995, 0.706], [5.993, 3.995, 2.119], [5.993, 5.993, 3.531], [3.995, 5.993, 4.944], [3.995, 3.995, 6.356], [5.993, 3.995, 7.769], [5.993, 5.993, 9.181], [3.995, 5.993, 10.594], [3.995, 3.995, 12.006], [5.993, 3.995, 13.419], [5.993, 5.993, 14.831], [3.995, 5.993, 16.244], [0.026, 0.0, 17.651], [2.009, 7.983, 18.952], [2.006, 1.963, 20.338], [7.967, 1.987, 21.734], [7.987, 0.004, 23.187], [2.015, 0.024, 24.519], [2.034, 1.993, 25.852], [0.036, 1.962, 27.222], [7.986, 3.995, 17.624], [2.036, 4.004, 18.973], [2.033, 6.029, 20.361], [0.013, 6.001, 21.759], [0.027, 3.99, 23.155], [2.01, 3.97, 24.523], [2.029, 5.997, 25.858], [7.967, 6.029, 27.229], [3.969, 0.005, 17.603], [5.981, 0.028, 18.974], [5.984, 1.993, 20.367], [4.019, 1.984, 21.738], [3.999, 7.966, 23.148], [5.975, 7.961, 24.527], [5.958, 1.963, 25.882], [3.962, 1.99, 27.245], [3.999, 3.992, 17.577], [5.953, 3.968, 18.997], [5.959, 5.998, 20.391], [3.984, 6.005, 21.761], [3.967, 4.018, 23.118], [5.979, 4.026, 24.532], [5.961, 6.028, 25.889], [4.015, 6.002, 27.251], [0.026, 0.0, 28.622], [2.009, 7.983, 29.923], [2.006, 1.963, 31.309], [7.967, 1.987, 32.705], [7.986, 3.995, 28.595], [2.036, 4.004, 29.944], [2.033, 6.029, 31.332], [0.013, 6.001, 32.73], [3.969, 0.005, 28.575], [5.981, 0.028, 29.945], [5.984, 1.993, 31.338], [4.019, 1.984, 32.709], [3.999, 3.992, 28.548], [5.953, 3.968, 29.968], [5.959, 5.998, 31.362], [3.984, 6.005, 32.732]]}, "superlattice_after_relaxing": {"cell_A": [[7.99, 0.0, 0.0], [0.0, 7.99, 0.0], [0.0, 0.0, 33.407]], "symbols": ["Ge", "Ge", "Ge", "Ge", "Ge", "Ge", "Ge", "Ge", "Ge", "Ge", "Ge", "Ge", "Ge", "Ge", "Ge", "Ge", "Ge", "Ge", "Ge", "Ge", "Ge", "Ge", "Ge", "Ge", "Ge", "Ge", "Ge", "Ge", "Ge", "Ge", "Ge", "Ge", "Ge", "Ge", "Ge", "Ge", "Ge", "Ge", "Ge", "Ge", "Ge", "Ge", "Ge", "Ge", "Ge", "Ge", "Ge", "Ge", "Si", "Si", "Ge", "Ge", "Ge", "Si", "Si", "Ge", "Ge", "Ge", "Ge", "Ge", "Ge", "Si", "Ge", "Ge", "Si", "Ge", "Si", "Ge", "Ge", "Si", "Ge", "Si", "Si", "Ge", "Ge", "Si", "Ge", "Ge", "Si", "Si", "Si", "Si", "Ge", "Ge", "Ge", "Ge", "Ge", "Ge", "Si", "Ge", "Si", "Ge", "Si", "Ge", "Ge", "Si"], "positions_A": [[7.986, 7.995, 0.711], [1.999, 7.992, 2.117], [2.0, 1.999, 3.529], [7.99, 1.999, 4.94], [7.991, 7.991, 6.355], [1.997, 7.991, 7.77], [1.997, 1.999, 9.183], [7.99, 1.999, 10.598], [7.991, 7.99, 12.009], [2.001, 7.989, 13.419], [1.999, 1.994, 14.831], [7.994, 1.969, 16.246], [7.992, 3.991, 0.701], [2.001, 3.993, 2.112], [1.997, 5.992, 3.527], [7.992, 5.992, 4.944], [7.991, 3.994, 6.356], [1.997, 3.995, 7.77], [1.997, 5.992, 9.183], [7.99, 5.992, 10.597], [7.989, 3.996, 12.014], [1.998, 3.996, 13.426], [2.001, 5.997, 14.838], [7.988, 6.021, 16.245], [3.999, 7.969, 0.706], [5.991, 7.986, 2.125], [5.99, 2.0, 3.527], [3.995, 1.999, 4.944], [3.995, 7.99, 6.356], [5.993, 7.99, 7.769], [5.993, 1.998, 9.183], [3.995, 2.0, 10.596], [3.995, 7.99, 12.004], [5.99, 7.991, 13.416], [5.991, 1.988, 14.838], [3.992, 1.993, 16.258], [3.994, 4.016, 0.687], [5.989, 3.999, 2.111], [5.994, 5.99, 3.534], [3.994, 5.992, 4.943], [3.995, 3.995, 6.357], [5.993, 3.995, 7.769], [5.993, 5.992, 9.182], [3.996, 5.991, 10.595], [3.996, 3.995, 12.013], [5.993, 3.995, 13.432], [5.989, 6.002, 14.836], [3.998, 5.997, 16.265], [0.019, -0.002, 17.637], [2.001, 7.988, 18.947], [2.002, 1.959, 20.344], [7.966, 1.986, 21.741], [7.987, 0.003, 23.191], [2.015, 0.025, 24.521], [2.034, 1.993, 25.852], [0.036, 1.962, 27.22], [7.985, 3.996, 17.621], [2.03, 3.998, 18.981], [2.03, 6.032, 20.359], [0.015, 6.001, 21.766], [0.028, 3.989, 23.159], [2.011, 3.969, 24.524], [2.028, 5.996, 25.857], [7.967, 6.03, 27.227], [3.975, 0.004, 17.628], [5.989, 0.021, 18.982], [5.989, 1.991, 20.368], [4.02, 1.983, 21.739], [3.998, 7.965, 23.151], [5.975, 7.961, 24.528], [5.957, 1.963, 25.881], [3.961, 1.99, 27.24], [4.0, 3.991, 17.609], [5.96, 3.973, 19.008], [5.963, 5.999, 20.402], [3.982, 6.005, 21.762], [3.966, 4.017, 23.119], [5.979, 4.027, 24.532], [5.961, 6.028, 25.888], [4.015, 6.002, 27.245], [0.027, 0.001, 28.618], [2.011, 7.981, 29.92], [2.009, 1.968, 31.296], [7.968, 1.993, 32.685], [7.985, 3.996, 28.589], [2.038, 4.006, 29.933], [2.039, 6.025, 31.33], [0.004, 5.997, 32.709], [3.967, 0.004, 28.566], [5.979, 0.029, 29.933], [5.981, 1.992, 31.326], [4.017, 1.986, 32.706], [3.998, 3.992, 28.538], [5.95, 3.967, 29.957], [5.954, 5.999, 31.343], [3.994, 6.004, 32.731]]}, "run_times": ["r²SCAN+rVV10 relaxation of a strained layer in VASP, 2 runs (4 to 32 atoms): 76 to 1,240 s each on 16 vCPUs (AMD EPYC, Intel Xeon).", "r²SCAN and HSE06 levels of a strained layer in VASP, 2 runs (4 to 32 atoms): 237 to 2,267 s each on 16 vCPUs (AMD EPYC, Intel Xeon).", "r²SCAN levels of a strained layer, without and with spin–orbit coupling, in VASP, 2 runs (4 to 32 atoms): 44 to 754 s each on 16 vCPUs (AMD EPYC).", "r²SCAN relaxation of the superlattice in VASP (96 atoms): 630 s on 60 vCPUs (Intel Xeon)."]}